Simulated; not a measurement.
{"formula": "Ag2O(SeO4)", "space_group": "Pnnm", "property": "magnetic ordering temperature, exchange couplings and magnons", "method": {"name": "r²SCAN linear response, with a classical Monte Carlo", "program": "The DFT code and UppASD 6.0.2", "known_error": "Our tests had too few crystals with such spins to give its error."}, "notes": ["These values belong to the calculated collinear order, which may well not be the real one, and another order would have others.", "The spins are turned slightly, with all the electrons free to relax, and the energy is mapped on E = −Σ J e·e over pairs of unit vectors, so a positive J favours parallel spins.", "The response is on a k-mesh of 54 points, with 332 empty bands and a smearing of 0.05 eV.", "The Curie–Weiss temperature is much rougher than an ordering temperature, and can have the wrong sign where couplings compete.", "With the same couplings, quantum spins S would have mean-field and Curie–Weiss temperatures (S + 1)/S times as large as these classical ones.", "An element's sites are numbered as they come in the structure.", "The remaining notes are on the crystal's structure and ground state.", "r²SCAN can choose the wrong magnetic order, or give one to a crystal that really has none."], "caution": "Some of these results are doubtful; see the notes after them.", "values": {"neel_temperature_K": null}, "structure": {"cell": {"a": 8.929, "b": 9.168, "c": 6.635}, "sites": [["Ag", "4e", 0, 0, 0.2466], ["Ag", "4g", 0.3398, 0.122, 0], ["Se", "4g", 0.2782, 0.7435, 0], ["O", "4g", 0.1179, 0.0632, 0], ["O", "4g", 0.3666, 0.5783, 0], ["O", "4g", 0.4105, 0.8704, 0], ["O", "8h", 0.1772, 0.7533, 0.2047]], "relaxed_in": "r²SCAN", "starting_structure": "a calculated one from the Alexandria database"}, "ground_state": {"method": "r²SCAN", "program": "dft", "energy_above_hull_meV_per_atom": 95, "magnetic_order": "antiferromagnetic"}, "notes_on_the_results": {"notes": ["None of the figures below is given as a value, since its spins lie on molecules or small clusters, whose atoms turn together, and the model takes each atom for a spin of its own.", "In this calculation it is an insulator, with a gap of 0.38 eV. That is judged on a k-mesh, between whose points so narrow a gap may close. Its spins are Ag2 0.18 and O1 0.17 μB, with what they induce around them. Divalent silver is like divalent copper, for which KCuF₃ came out over four times too warm, and it has hardly been tested here.", "The chief couplings in meV, each with the first atom's number of such neighbours and how their spins lie: Ag2–O1 +30.4 (1 at 2.05 Å, parallel), −14.7 (1 at 4.42 Å, opposed), −0.24 (2 at 6.95 Å, parallel), −0.12 (2 at 7.80 Å, opposed); O1–O1 −12.7 (1 at 2.40 Å, opposed); Ag2–Ag2 −0.30 (1 at 3.63 Å, opposed), −20.8 (1 at 6.47 Å, opposed).", "All of one atom's couplings add up to: Ag2 +66.7, O1 +58.6 meV. In such a sum each counts as positive where it favours this order. The model fades them out between 7 and 14 Å, and each sum is of the faded ones, though the chief couplings are given whole. In the model, parallel spins lie 33 meV per spin above this order, with the structure held.", "Cooled in UppASD, the model ends in a spiral or canted state, 0.78 meV per spin below this order. That gain is 2.4% of the cooled state's energy. In that state the Ag2–Ag2 pairs at 6.63 Å that are parallel in this order have a mean cosine of −0.97, and the Ag2–O1 pairs at 6.95 Å that are parallel in this order have a mean cosine of −0.97.", "In a classical Monte Carlo (UppASD) the cooled state orders at 16 K, against 249 K in mean field. That state isn't the collinear order that was calculated. Many other orders have almost the same energy, and the order in which the simulated sample began may only be frozen in, so the Monte Carlo's figure is an upper bound. The Curie–Weiss temperature is −12 K for these classical spins.", "The remaining notes are on the crystal's structure and ground state.", "In r²SCAN, a gap as narrow as this crystal's is often half the real one, or less."]}, "run_times": {"this_property": ["r²SCAN single point (32 atoms, 36 k-points, spin-polarised, light settings): 32 s on 16 vCPUs (Intel Xeon).", "r²SCAN single point with exchange couplings (32 atoms, 54 k-points, spin-polarised): 21 min on 32 vCPUs (Intel Xeon).", "UppASD, classical Heisenberg Monte Carlo temperature scan with the model's ground state (8 spins and 688 couplings per cell, supercells of some thousands of spins): 58 s on 16 vCPUs (AMD EPYC).", "Together these used 11 vCPU-hours."]}}